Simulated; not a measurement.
{"formula": "Mg3Au2", "space_group": "I4/mmm", "property": "Mössbauer parameters", "of": {"nucleus": "197Au"}, "method": {"name": "r²SCAN", "program": "dft", "known_error": "Those of linear gold(I) were 11 to 38% too small, and those of square-planar gold(III) up to 1.9 mm/s off, most of all where the measured one is near zero."}, "notes": ["Spin–orbit coupling is left out, which can move the gradients at and beside Au. In our tests it moved some heavy elements' by next to nothing, and Bi's in Bi₂Se₃ by over half.", "The line was fitted to shifts from −1.47 to +2.45 mm/s, so one outside that range may be further off."], "caution": "The crystal's structure or ground state is in some doubt; see the notes after the results.", "structure": {"cell": {"a": 3.397, "c": 15.782}, "sites": [["Mg", "2a", 0, 0, 0], ["Mg", "4e", 0, 0, 0.19], ["Au", "4e", 0, 0, 0.3979]], "relaxed_in": "r²SCAN", "starting_structure": "a calculated one from the Alexandria database"}, "values": {"sites": {"Au": {"isomer_shift_mm_per_s": null, "quadrupole_splitting_mm_per_s": -0.63, "Vzz_1e21_V_per_m2": -5.96, "asymmetry": 0, "Vzz_axis": "along c"}}}, "ground_state": {"method": "r²SCAN", "program": "dft", "energy_above_hull_meV_per_atom": 47, "magnetic_order": "none"}, "notes_on_the_results": {"notes": ["The parameters are for atoms at rest. Velocities are for the γ ray of 77.3 keV. The splitting has the sign of eQVzz, for the ground level's tabulated quadrupole moment Q of +547 mb (Stone, IAEA, INDC(NDS)-0833, 2021).", "At Au the isomer shift comes out as +4.39 mm/s.", "At Au, a coarser mesh of k-points changes the quadrupole splitting by 0.06 mm/s.", "By Löwdin's projections in the DFT code, Au's d orbitals hold 9.83 electrons, and dxy + dx²−y² − (dxz + dyz)/2 − dz² is +0.01, with z along the axis of Vzz. These counts move charge from anions to cations, so they compare only between sites with like neighbours, and to about 0.03 electron. A positive imbalance makes Vzz more positive, but uneven p orbitals, which aren't counted, often outweigh it.", "The isomer shift is against a source in Pt, from the density at the nucleus by a straight line that is fitted to the measured shifts of 12 sites. It misses those by nearly a fifth of their range, so the shift isn't given as a value.", "The remaining notes are on the crystal's structure and ground state.", "Another structure of this formula, one from Alexandria in space group P-3m1, lies 34 meV per atom below the crystal."]}, "run_times": {"this_property": ["r²SCAN single point with electric field gradients (5 atoms, 4,608 k-points): 56 s on 4 vCPUs (Intel Xeon).", "r²SCAN single point with electric field gradients on a coarser k-mesh as a check (5 atoms, 2,048 k-points): 22 s on 4 vCPUs (Intel Xeon).", "r²SCAN single point (5 atoms, 1,125 k-points): 19 s on 4 vCPUs (Intel Xeon).", "Together these used 6.5 vCPU-minutes."]}}